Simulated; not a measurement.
{"material": "amorphous Ge₁₁Te₈₉", "nominal_atomic_percent": {"Ge": 11.0, "Te": 89.0}, "how_its_cells_were_made": "A learned potential (a NEP) cooled 6 melts of about 100 atoms (starting temperature 1200 K) at 0.7 K/ps, under 0.3 GPa, and another, PET-MAD, annealed them. VASP, in r²SCAN+rVV10 without spin, then relaxed each glass's atoms and volume at 0 K. The melts were cooled under a load, which was chosen to bring six trial glasses near their measured densities. So fast a quench leaves more disorder than a real glass has, and the composition may really crystallise or unmix.", "cell": "Number 5 of 6. One cell's values scatter about the glass's.", "atoms_in_the_cell": {"Ge": 11, "Te": 89}, "structure": {"method": "A learned potential's quench, last relaxed in r²SCAN+rVV10 by our DFT code.", "cubic_cell_side_angstrom": 15.429, "positions_angstrom": {"Ge": [[10.85, 0.7, 9.33], [1.61, 3.76, 3.9], [15.4, 8.92, 1.65], [12.27, 8.81, 14.09], [4.86, 1.69, 3.74], [14.98, 8.85, 12.16], [8.69, 12.8, 14.07], [0.67, 11.09, 9.08], [12.05, 8.49, 10.09], [6.22, 13.23, 1.41], [9.92, 4.23, 7.03]], "Te": [[15.23, 7.38, 15.01], [1.98, 8.98, 10.73], [12.87, 12.38, 0.31], [5.32, 5.23, 1.79], [1.94, 14.13, 6.61], [4.93, 5.39, 8.45], [6.7, 1.94, 1.86], [5.41, 9.61, 13.5], [7.81, 2.22, 13.94], [8.04, 14.96, 2.19], [9.4, 3.03, 4.81], [0.31, 5.26, 7.36], [12.0, 0.37, 3.49], [2.54, 1.74, 2.52], [7.36, 1.39, 6.83], [7.28, 10.24, 7.7], [10.61, 12.27, 9.02], [10.76, 3.33, 1.4], [7.73, 12.03, 11.59], [0.26, 7.41, 3.81], [12.65, 7.25, 7.92], [12.82, 3.63, 14.88], [12.64, 1.36, 7.56], [1.27, 1.65, 9.56], [11.31, 2.38, 11.48], [11.25, 14.29, 5.76], [14.82, 13.3, 7.29], [6.9, 10.76, 2.02], [4.95, 3.33, 5.76], [4.1, 13.34, 2.96], [9.52, 9.21, 10.15], [7.01, 14.36, 10.43], [4.67, 4.23, 10.96], [9.36, 15.25, 13.05], [0.85, 13.11, 11.57], [0.94, 2.85, 6.27], [8.87, 14.38, 8.06], [9.2, 3.9, 12.12], [6.09, 8.12, 11.34], [9.44, 8.85, 14.34], [0.85, 13.88, 15.02], [13.54, 10.63, 10.47], [9.5, 12.58, 4.36], [11.64, 4.5, 3.81], [15.15, 4.93, 2.55], [15.13, 1.25, 11.8], [8.16, 3.23, 8.74], [12.26, 6.89, 12.11], [2.07, 10.51, 1.55], [6.87, 6.87, 5.53], [5.31, 13.52, 14.4], [14.73, 0.49, 3.5], [3.89, 1.64, 10.36], [9.47, 10.39, 1.27], [12.32, 14.1, 10.21], [10.84, 0.04, 15.42], [13.14, 10.23, 2.09], [1.28, 5.12, 12.32], [10.66, 7.31, 3.89], [2.03, 4.04, 14.74], [12.41, 4.16, 7.85], [8.68, 6.6, 9.59], [0.3, 13.6, 2.31], [5.14, 14.85, 5.01], [3.21, 15.27, 14.74], [0.33, 9.15, 7.19], [4.08, 8.92, 4.99], [3.47, 12.44, 8.21], [3.59, 5.39, 4.42], [13.37, 0.81, 14.76], [10.05, 10.11, 5.45], [11.24, 11.96, 13.5], [8.04, 6.56, 2.85], [4.47, 2.99, 13.97], [3.25, 8.0, 14.19], [3.43, 13.58, 10.78], [4.99, 9.59, 9.26], [13.0, 9.77, 6.25], [2.63, 6.89, 8.06], [9.4, 6.9, 6.78], [1.53, 10.73, 12.98], [3.68, 8.14, 1.51], [14.16, 11.99, 4.84], [1.54, 10.29, 4.83], [6.42, 4.97, 14.54], [14.25, 3.91, 11.96], [5.6, 11.14, 5.67], [12.49, 6.69, 0.35], [9.47, 6.26, 0.1]]}}, "density": {"method": "The volume that VASP's r²SCAN+rVV10 gave after the learned potential's quench.", "known_error": "It was about 4% under the measured density in 32 chalcogenide glasses and films.", "g_per_cm3": 5.5}, "thermal_conductivity": {"method": "Calculated by the harmonic theory of Allen and Feldman, in r²SCAN+rVV10 without spin, by our plane-wave PAW DFT code. That relaxed the cell's atoms again at its volume, to 0.003 eV/Å, and found its force constants by perturbation theory, at 300 eV and Γ. They were interpolated to 4×4×4 wavevectors. The long-ranged forces of the Born charges are left out in this cell, where the filled and empty levels at that k-point, which may be a defect's, lie within 0.5 eV, and the levels there are smeared by 0.05 eV. A mode's diffusivity sums its couplings to the others by the heat flux, and we gave that sum's delta function a Gaussian's standard deviation of 0.25 meV, which is four spacings of the lower half of the modes. The modes have Bose–Einstein statistics, and the structure is frozen at every temperature. Anharmonicity, the long free paths of sound waves, any electrons' heat and a film's interfaces are left out.", "known_error": "It usually reads low, and it failed its check on changes. For about 35 chalcogenide glasses and films at room temperature, it gave a median of about 0.75 of the measured value, and 0.6 to 1.15 for eight in ten. Most bulk selenides read about 0.7, as did Ge₂Sb₂Te₅, the best-measured film, while one laboratory's films and two Te-rich glasses mostly read high. It followed the changes among bulk Ge–Ga–Se glasses, but among like tellurides it did worse than assuming none. Other temperatures are unchecked, and many such glasses soften or crystallise below 600 K.", "cautions": ["Some of these results are doubtful; see the notes after them."], "at_300_k_w_per_m_k": 0.129, "along_x_y_and_z_at_300_k_w_per_m_k": [0.128, 0.128, 0.129], "by_temperature_w_per_m_k": {"100 K": 0.123, "150 K": 0.126, "200 K": 0.128, "250 K": 0.128, "300 K": 0.129, "400 K": 0.129, "500 K": 0.129, "600 K": 0.129}, "notes_on_the_results": {"cautions": ["In this cell, some interpolated modes away from Γ are imaginary, and are left out."]}}, "run_times": ["r²SCAN+rVV10 relaxation, perturbation theory and Allen–Feldman sums in our DFT code (100 atoms): 3,519 s on 16 vCPUs (AMD EPYC)."]}